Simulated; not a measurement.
{"formula": "Li5VO4F", "space_group": "Cc", "property": "relaxed structure and formation energy", "method": {"name": "r²SCAN+U (U = 1 eV on V)", "program": "dft", "known_error": "On oxides and halides with a U in our tests, it missed measured formation enthalpies by 0.03 eV per atom and volumes by 1% on average. Its competing phases and elements may have used any of our builds. Put on one zero, their energies agreed within 0.13 meV per atom in nine of ten, but about one magnetic run in fifty ended in another state."}, "notes": ["A learned potential took the relaxation's first steps, and DFT finished it. No distortion of lower symmetry was looked for, except any that an order of spins or orbitals brings, so the crystal may be unstable against one.", "The hull is built from a list of measured and predicted phases of these elements, in the same method. Most of those were relaxed by a learned potential and then loosely by DFT, which in a few left the potential's cell as it was.", "The energies of the metals with a U, and of O₂, F₂ and Cl₂, each have a shift that is fitted to measured formation enthalpies.", "In our tests on fluorides of Cr and Co, the method favoured the metal's higher valence by about 0.2 eV per metal atom, which bears on the energy above the hull.", "A label such as Li1 counts that element's sites, in the structure's order.", "The formation energy is relative to bcc Li, V's fitted energy, O₂'s fitted energy and F₂'s fitted energy.", "In our tests on six oxides and oxyhalides of Ti or V with one d electron, the gap in r²SCAN with a U was 0.1 to 0.7 eV too narrow in three, but about 0.8 too wide in the three whose measured gaps are only 0.1 to 0.2 eV.", "r²SCAN+U can choose the wrong magnetic order, or give one to a crystal that really has none.", "A U can give moments to a compound with one d electron that really has none, as it does the metal SrVO₃, and VO₂, whose ions really pair."], "caution": "Some of these results are doubtful; see the notes after them.", "values": {"formation_energy_eV_per_atom": -2.436, "energy_above_hull_meV_per_atom": 57, "band_gap_eV": 1.34, "gap_is_direct": false, "least_direct_gap_eV": 1.42, "density_g_per_cm3": 2.6, "volume_Å3_per_atom": 9.78, "magnetic_order": "ferromagnetic", "kind_of_order_is_decided_in_this_method": false, "net_moment_μB_per_formula_unit": 1.0, "dimensions_of_bonding": 3, "is_polar": true, "nearest_neighbours_Å": {"V–O": 1.77, "Li–O": 1.9, "Li–F": 1.93}, "neighbours": {"Li1 and Li3": "4 O at 1.95 to 2.22 Å and 1 F at 2.00 to 2.09 Å", "Li2": "4 O (1 at 1.95, 2 at 1.96 and 1 at 2.80 Å), 1 F at 2.01 Å, 4 Li at 2.46 to 2.69 Å and 1 V at 2.61 Å [3 more O at 3.26 to 3.32 Å]", "Li4": "3 O (1 at 1.90, 1 at 1.99 and 1 at 2.03 Å) and 1 F at 1.93 Å [LiO₃F, with angles of 92 to 147°]", "Li5": "4 O (3 at 1.94 to 2.03 and 1 at 2.29 Å) and 1 F at 1.97 Å [LiO₄F square pyramid]", "V": "4 O at 1.77 to 1.85 Å and 1 F at 2.51 Å", "O1": "1 V at 1.77 Å and 5 Li (4 at 1.90 to 2.22 and 1 at 2.80 Å)", "O2 and O4": "1 V at 1.81 to 1.85 Å and 5 Li at 1.95 to 2.29 Å", "O3": "1 V at 1.78 Å and 4 Li (1 at 1.96, 1 at 1.97 and 2 at 2.02 Å)", "F": "5 Li at 1.93 to 2.09 Å and 1 V at 2.51 Å"}, "shortest_distances_of_other_pairs_Å": {"Li–Li": 2.43}, "lowest_mixture_of_other_formulas": [{"formula": "Li3VO4", "space_group": "Pmn2_1", "share_of_atoms": 0.364, "formation_energy_eV_per_atom": -2.5, "structure_is_from": "the Materials Project"}, {"formula": "Li2O", "space_group": "Fm-3m", "share_of_atoms": 0.273, "formation_energy_eV_per_atom": -2.031, "structure_is_from": "the Materials Project"}, {"formula": "LiF", "space_group": "Fm-3m", "share_of_atoms": 0.182, "formation_energy_eV_per_atom": -3.182, "structure_is_from": "the Materials Project"}, {"formula": "LiVO2", "space_group": "R-3m", "share_of_atoms": 0.182, "formation_energy_eV_per_atom": -2.481, "structure_is_from": "the Materials Project"}], "energy_above_that_mixture_meV_per_atom": 57}, "structure": {"cell": {"a": 5.672, "b": 8.826, "c": 8.794, "beta": 102.08}, "sites": [["Li", "4a", 0, 0.1188, 0], ["Li", "4a", 0.048, 0.3445, 0.4897], ["Li", "4a", 0.1611, 0.1685, 0.2995], ["Li", "4a", 0.3002, 0.3366, 0.1172], ["Li", "4a", 0.3493, 0.1187, 0.6095], ["V", "4a", 0.1307, 0.409, 0.7855], ["O", "4a", 0.0278, 0.3404, 0.9487], ["O", "4a", 0.183, 0.3887, 0.3083], ["O", "4a", 0.3239, 0.3387, 0.6665], ["O", "4a", 0.3461, 0.1095, 0.1391], ["F", "4a", 0.0194, 0.1171, 0.4824]], "relaxed_in": "r²SCAN+U (U = 1 eV on V)", "before_relaxation": {"source": "a calculated one from the Materials Project", "space_group": "Cc", "cell": {"a": 5.793, "b": 9.01, "c": 8.953, "beta": 101.93}, "sites": [["Li", "4a", 0, 0.1179, 0], ["Li", "4a", 0.0489, 0.3436, 0.4887], ["Li", "4a", 0.1663, 0.1692, 0.3019], ["Li", "4a", 0.3025, 0.3375, 0.1166], ["Li", "4a", 0.3541, 0.118, 0.6114], ["V", "4a", 0.1306, 0.4077, 0.7846], ["O", "4a", 0.0284, 0.3398, 0.9481], ["O", "4a", 0.1855, 0.39, 0.3084], ["O", "4a", 0.3263, 0.3368, 0.6679], ["O", "4a", 0.3473, 0.1111, 0.1381], ["F", "4a", 0.0264, 0.1163, 0.4859]]}}, "notes_on_the_results": {"notes": ["The lowest orders that were compared lie within 1 meV per magnetic atom of each other, so in this method the crystal would order only below about 10 K, if at all, unless other pairs of spins couple more strongly.", "Through its 3 to 4 O and 1 F, each Li shares edges with 4 to 7 Li and 1 to 2 V, and corners with 5 to 9 Li (Li–F/O–Li 85 to 177°) and 1 to 3 V. Through its 4 O and 1 F, V shares edges with 7 Li, and corners with 10 Li.", "Another structure of this formula, one from the Materials Project in space group Cm, is level with the crystal, and its volume is about 8% smaller.", "The magnetic order is undecided, since the lowest states are too close to rank with confidence.", "The gap depends on the order: in r²SCAN+U and on the same k-points, another state, with opposed spins and no net moment, has a gap that is 0.09 eV wider.", "Occupations of the d shells' natural orbitals, out of 1 for each spin, with U = 1 eV on V: V, majority 0.99, 0.35, 0.29, 0.26, 0.25 and minority 0.31, 0.26 × 2, 0.21, 0.15.", "The electrons with a U may settle in several states, and this is the lowest that a search found in this cell.", "The band gap is indirect, from the zone-boundary point k = (0.5, 0.5, −0.5) to Γ. Both edges of the gap belong to the majority spin. The least direct gap within one spin lies at Γ. Here k is in the reciprocal axes of the conventional cell."]}, "run_times": {"relaxation_and_ground_state": ["The learned potential PET-OMat, first guess at the structure, which DFT may not use (22 atoms): 12 s on 4 vCPUs (AMD EPYC).", "r²SCAN+U single point, 10 runs (22 atoms): from 10 s (30 k-points, light settings) to 55 s (45 k-points, spin-polarised) on 4 vCPUs (Intel Xeon), summing to 4.9 min.", "r²SCAN+U single point, 13 runs (spin-polarised): from 12 s (44 atoms, 24 k-points, light settings) to 1.9 min (88 atoms, 60 k-points) on 16 vCPUs (Intel Xeon), summing to 6.9 min.", "r²SCAN+U search for the lowest filling of the orbitals, 2 runs (22 atoms, 12 k-points, spin-polarised, light settings): 37 to 39 s each on 4 vCPUs (Intel Xeon).", "r²SCAN+U relaxation (22 atoms, 45 k-points, spin-polarised, 6 steps): 33 s on 16 vCPUs (Intel Xeon).", "r²SCAN+U single point with band energies, 2 runs (22 atoms, 240 k-points, spin-polarised): 47 s (bands at 103 k-points) and 48 s (bands at 49 k-points) on 16 vCPUs (Intel Xeon).", "Together these used 2.8 vCPU-hours."]}}